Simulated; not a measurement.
{"formula": "Sr2Au7Ge", "space_group": "P-4m2", "property": "optical response and colour of a metal", "method": {"name": "r²SCAN", "program": "dft", "known_error": "In our tests on 21 metals, its reflectance near 633 nm missed the measured one by 4 percentage points in the median, but by 19 to 28 in copper, TiN and AuAl₂, and in an earlier test by 38 in VN."}, "notes": ["The spectrum is that of independent particles, without local fields or spin–orbit coupling. The free electrons' damping isn't calculated, but taken as 0.1 eV. The transitions between bands are smeared by 0.1 eV, and their lifetimes, which would smooth peaks and dips, are left out.", "A reflectance is a flat surface's at normal incidence, and the colour is that of its mirror reflection in daylight. They and ε are means over polarisations. The film is free-standing and has that mean ε, and the sunlight is AM1.5G. The sphere is far smaller than the wavelength, and a value for a range is a mean over photon energy.", "r²SCAN puts the filled d bands of Au too high, so any transitions from them begin too low, in a true metal by some tenths of an eV.", "The lowest plasmon is taken as the first energy at which ε₁ rises through zero with an ε₂ under 2, or under 5 if that zero is sharp."], "values": {"unscreened_plasma_energy_of_free_electrons_eV": 4.22, "least_unscreened_plasma_energy_over_polarisations_eV": 3.24, "polarisation_of_plasmon_and_onset": "across c", "lowest_plasmon_eV": null, "interband_onset_eV": null, "reflectance_percent": {"450 nm": 44, "550 nm": 53, "633 nm": 63, "650 nm": 63}, "permittivity_at_633_nm": {"ε1": -9.1, "ε2": 13}, "interband_ε2": {"0.5 eV": 96, "0.75 eV": 56, "1 eV": 29, "1.25 eV": 25, "1.5 eV": 18, "2 eV": 12, "3 eV": 6.9, "5 eV": 5.6}, "plasmonic_quality_−ε1/ε2_at_633_nm": 0.7, "colour_CIELAB": {"L*": 79, "a*": 3, "b*": 11, "C*": 11}, "sunlight_absorbed_by_an_opaque_piece_percent": 36, "daylight_through_a_10_nm_film_percent": 39, "width_of_hyperbolic_range_eV": 0.0, "absorption_of_a_small_sphere_in_water_um2_per_um3": {"400 to 700 nm": 29, "700 to 1350 nm": 5.5}, "mean_interband_ε2_from_800_to_2500_nm": 41}, "structure": {"cell": {"a": 4.212, "c": 12.646}, "sites": [["Sr", "2g", 0, 0.5, 0.25], ["Au", "1a", 0, 0, 0], ["Au", "1b", 0.5, 0.5, 0], ["Au", "1c", 0.5, 0.5, 0.5], ["Au", "2g", 0, 0.5, 0.6411], ["Au", "2g", 0, 0.5, 0.8526], ["Ge", "1d", 0, 0, 0.5]], "relaxed_in": "r²SCAN", "starting_structure": "a calculated one from the Alexandria database"}, "ground_state": {"method": "r²SCAN", "program": "dft", "energy_above_hull_meV_per_atom": 94, "magnetic_order": "none"}, "notes_on_the_results": {"notes": ["The free electrons' plasma energy is 4.22 eV (4.6 across c and 3.2 along c). The plasmon is given for light polarised across c, where the crystal conducts best. That polarisation's ε₁ first rises through zero at 2.97 eV, but with an ε₂ of 7.4 that is too damped to count as a plasmon. That polarisation has no plasmon up to 23 eV.", "For light polarised across c, the ε₂ of the transitions between bands is already over 1 at 0.3 eV, the lowest energy that is looked at, so no onset is given.", "At 633 nm, depending on the polarisation, it reflects 61% across c and 69% along c, a contrast of 8 points.", "The absorption of a small sphere of it in water has no strong, clear peak between 0.5 and 5 eV, but rises to 74 μm² per μm³ by 5 eV. The sphere's plasmon needs ε₁ near −3.5 and a small ε₂.", "From 3.36 eV to 4.44 eV, ε₁ is negative for one polarisation and positive for another, and that is the widest of several such stretches. But to count as hyperbolic it has to be larger in size than ε₂ in both, and no such range is 0.05 eV wide. Within that stretch it comes nearest at 3.60 eV, where ε is −1.2 + 7.5i across c and 0.68 + 6.7i along c."]}, "run_times": {"this_property": ["r²SCAN single point with independent-particle optics (10 atoms, 256 k-points, 128-point k-mesh for the optics, 161 bands, k·p interpolation between the k-points): 2.2 min on 4 vCPUs (Intel Xeon)."]}}